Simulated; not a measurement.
{"material": "AlN with In on 4.17% of the cation sites and Lu on 4.17% of the cation sites, stress-free", "series": ["AlN with 2 X on cation sites and 2 Lu on cation sites, in a cell of 48 formula units, stress-free: the element X changes", "AlN with 2 In on cation sites and 2 X on cation sites, in a cell of 48 formula units, stress-free: the element X changes", "AlN with n In on cation sites and n Lu on cation sites, in a cell of 48 formula units, stress-free: the number n changes"], "method": "Plane-wave PAW DFT in our DFT code, with static nuclei, in a neutral periodic cell of 48 formula units, Al44In2Lu2N48. Structures were searched with the learned potential PET-MAD, which also proposed the steps, and relaxed on r²SCAN+rVV10's forces at the k-point (¼, ¼, ¼). Values in r²SCAN, PBEsol and LDA are each relaxed again in that functional, on its own lattice, and HSE06's are single points on the r²SCAN+rVV10 structures. Energies, gaps and charges are taken on four k-points that include Γ, after a search for lower electronic states, which also tries spin in the main method, and in the others if the gap is narrow. A gap is between the last filled and the first empty level there, a defect's included. The smooth cutoff is centred at 570 eV, or 510 eV in HSE06. The cell's size and c/a are free, and it keeps its hexagonal or cubic shape. The cations are in one fixed quasi-random arrangement. Coordinations are Hoppe's effective ones, with their weighted bond lengths. The layered structure is the wurtzite's own cell, relaxed with each column's mean buckling held at zero, so it needn't be a minimum. Rock salt and zinc blende have a quasi-random arrangement of their own. Two cells' levels are lined up by the mean electrostatic potential at their N atoms. There is no vibrational, surface or interface energy.", "known_errors": ["The checks against measurements give mean differences, for r²SCAN+rVV10 unless another method is named. Our marks were set beforehand. A value's is in brackets, and changes between compositions or stresses have to be within 50% of their size, with 80% going the right way.", "The lattice constant a, against AlScN and GaScN films: 0.8% off on 13 values (mark 1%); the changes are 31% off; 9 of 9 go the right way. This met our marks.", "The ratio c/a, against AlScN, AlBN, GaScN and ZnMgO films: 0.9% off on 20 values (mark 1.5%); the changes are 33% off; 12 of 12 go the right way. This met our marks.", "The HSE06 gap, against AlScN, AlBN, AlYN and ZnMgO films: 12% off on 13 values (mark 10%); the changes are 39% off; 7 of 8 go the right way. This missed our marks.", "The dopant's share past which rock salt is lower than wurtzite, against where it first appears in films: 33% off on 4 values (mark 25%). This missed our marks. It's 49% against 35 to 40% in AlScN, 37% against 58% in ZnMgO, and 19% against 30% in AlCrN.", "Other dopants weren't checked, nor the effects of vacancies or strain.", "VASP's r²SCAN+rVV10 differs by 1% on 7 energies (of 339 meV per formula unit on average).", "In undoped crystals, on 33 energies (of 350 meV per formula unit on average), the differences from the RPA are 3% for r²SCAN+rVV10, 5% for r²SCAN, 9% for PBEsol, 6% for LDA and 4% for HSE06.", "A doped cell's stress-free phases are searched twice, the second time harder. So a lower form may remain.", "Another quasi-random arrangement of the dopants changed 36 energies between phases by 5% on average, and 27 meV per formula unit at most."], "energy_over_the_wurtzite_phase_meV_per_formula_unit": {"layered hexagonal (held flat)": {"r²SCAN+rVV10": 232.4, "r²SCAN": 242.5, "PBEsol": 197.5, "LDA": 195.7, "HSE06": 231.9, "methods_agree_on_the_sign": "yes"}, "rock salt": {"r²SCAN+rVV10": 351.8, "r²SCAN": 394.7, "PBEsol": 261.1, "LDA": 250.4, "HSE06": 350.0, "methods_agree_on_the_sign": "yes"}, "zinc blende": {"r²SCAN+rVV10": 50.1, "r²SCAN": 50.5, "PBEsol": 46.1, "LDA": 46.4, "HSE06": 54.8, "methods_agree_on_the_sign": "yes"}}, "lowest_of_these": {"r²SCAN+rVV10": "wurtzite", "r²SCAN": "wurtzite", "PBEsol": "wurtzite", "LDA": "wurtzite", "HSE06": "wurtzite"}, "changes": {"from": "AlN, stress-free", "the layered hexagonal (held flat) phase's energy over the wurtzite phase's, in meV per formula unit": {"r²SCAN+rVV10": 15.0, "r²SCAN": 15.1, "PBEsol": 12.8, "LDA": 14.5, "HSE06": 16.0, "methods_agree_on_the_sign": "yes"}, "the rock salt phase's energy over the wurtzite phase's, in meV per formula unit": {"r²SCAN+rVV10": 50.9, "r²SCAN": 52.5, "PBEsol": 52.4, "LDA": 56.4, "HSE06": 59.6, "methods_agree_on_the_sign": "yes"}, "the zinc blende phase's energy over the wurtzite phase's, in meV per formula unit": {"r²SCAN+rVV10": 2.2, "r²SCAN": 2.2, "PBEsol": 1.6, "LDA": 1.3, "HSE06": 2.5, "methods_agree_on_the_sign": "too close to tell"}, "the wurtzite phase's gap, in eV": {"r²SCAN+rVV10": -0.66, "r²SCAN": -0.66, "PBEsol": -0.56, "LDA": -0.61, "HSE06": -0.63, "methods_agree_on_the_sign": "yes"}, "the wurtzite phase's last filled and first empty levels, in eV": {"HSE06": [0.09, -0.54]}}, "phases": {"wurtzite": {"search": "PET-MAD relaxed 51 starts, of which 51 kept this phase, and r²SCAN+rVV10 refined 2.", "r²SCAN+rVV10": {"a_A": 3.147, "c_A": 5.023, "c_over_a": 1.596, "mean_u": 0.3826, "least_and_most_buckling_of_a_column_A": [0.45, 0.64], "volume_per_cation_site_A3": 21.54, "by_element": {"Al": {"coordination": 4.0, "bond_A": 1.896, "bader_charge_e": 2.5}, "In": {"coordination": 4.0, "bond_A": 2.112, "bader_charge_e": 1.54}, "Lu": {"coordination": 4.0, "bond_A": 2.132, "bader_charge_e": 1.94}, "N": {"coordination": 3.9, "bond_A": 1.904, "bader_charge_e": -2.44}}}, "r²SCAN": {"a_A": 3.151, "c_A": 5.031}, "PBEsol": {"a_A": 3.155, "c_A": 5.033}, "LDA": {"a_A": 3.13, "c_A": 4.992}, "gap_eV": {"r²SCAN+rVV10": 4.23, "r²SCAN": 4.24, "PBEsol": 3.55, "LDA": 3.81, "HSE06": 5.0}}, "layered hexagonal (held flat)": {"r²SCAN+rVV10": {"a_A": 3.332, "c_A": 4.219, "c_over_a": 1.266, "mean_u": 0.5, "least_and_most_buckling_of_a_column_A": [0.0, 0.0], "volume_per_cation_site_A3": 20.29, "by_element": {"Al": {"coordination": 4.6, "bond_A": 1.952, "bader_charge_e": 2.52}, "In": {"coordination": 4.9, "bond_A": 2.143, "bader_charge_e": 1.65}, "Lu": {"coordination": 4.9, "bond_A": 2.159, "bader_charge_e": 1.93}, "N": {"coordination": 4.5, "bond_A": 1.962, "bader_charge_e": -2.46}}}, "r²SCAN": {"a_A": 3.336, "c_A": 4.226}, "PBEsol": {"a_A": 3.343, "c_A": 4.222}, "LDA": {"a_A": 3.318, "c_A": 4.182}, "gap_eV": {"r²SCAN+rVV10": 3.35, "r²SCAN": 3.37, "PBEsol": 2.75, "LDA": 2.99, "HSE06": 4.11}, "last_filled_and_first_empty_levels'_shifts_from_the_wurtzite_phase_eV": {"HSE06": [1.17, 0.27]}}, "rock salt": {"search": "PET-MAD relaxed 51 starts, of which 51 kept this phase, and r²SCAN+rVV10 refined 2.", "r²SCAN+rVV10": {"a_A": 4.106, "volume_per_cation_site_A3": 17.31, "by_element": {"Al": {"coordination": 5.9, "bond_A": 2.035, "bader_charge_e": 2.54}, "Lu": {"coordination": 6.0, "bond_A": 2.193, "bader_charge_e": 1.94}, "In": {"coordination": 6.0, "bond_A": 2.179, "bader_charge_e": 1.74}, "N": {"coordination": 5.8, "bond_A": 2.044, "bader_charge_e": -2.48}}}, "r²SCAN": {"a_A": 4.111}, "PBEsol": {"a_A": 4.115}, "LDA": {"a_A": 4.081}, "gap_eV": {"r²SCAN+rVV10": 4.45, "r²SCAN": 4.48, "PBEsol": 3.79, "LDA": 3.77, "HSE06": 5.2}, "last_filled_and_first_empty_levels'_shifts_from_the_wurtzite_phase_eV": {"HSE06": [0.86, 1.06]}}, "zinc blende": {"search": "PET-MAD relaxed 51 starts, of which 51 kept this phase, and r²SCAN+rVV10 refined 2.", "r²SCAN+rVV10": {"a_A": 4.42, "volume_per_cation_site_A3": 21.59, "by_element": {"Al": {"coordination": 4.0, "bond_A": 1.897, "bader_charge_e": 2.49}, "Lu": {"coordination": 4.0, "bond_A": 2.132, "bader_charge_e": 1.91}, "In": {"coordination": 4.0, "bond_A": 2.11, "bader_charge_e": 1.51}, "N": {"coordination": 3.9, "bond_A": 1.905, "bader_charge_e": -2.42}}}, "r²SCAN": {"a_A": 4.426}, "PBEsol": {"a_A": 4.43}, "LDA": {"a_A": 4.395}, "gap_eV": {"r²SCAN+rVV10": 3.62, "r²SCAN": 3.66, "PBEsol": 2.99, "LDA": 3.03, "HSE06": 4.27}, "last_filled_and_first_empty_levels'_shifts_from_the_wurtzite_phase_eV": {"HSE06": [0.04, -0.69]}}}, "r²SCAN+rVV10_structure_of_the_wurtzite_phase": {"cell_A": [[9.442, 0.0, 0.0], [0.0, 10.902, 0.0], [0.0, 0.0, 10.046]], "fractional_positions": {"Al": "0.9991 0.0019 0.0001; 0.1653 0.2502 0.9996; 0.0015 0.1665 0.2504; 0.1595 0.4148 0.2468; 0.9951 0.9997 0.5004; 0.1606 0.2504 0.5000; 0.9998 0.1668 0.7495; 0.1615 0.4174 0.7548; 0.9983 0.5006 0.9998; 0.1644 0.7499 0.0007; 0.0031 0.6675 0.2500; 0.1622 0.9166 0.2455; 0.9947 0.4983 0.5006; 0.1613 0.7535 0.5001; 0.0007 0.6659 0.7497; 0.1626 0.9164 0.7555; 0.3323 0.0005 0.0006; 0.5005 0.2465 0.0046; 0.3304 0.1696 0.2469; 0.5061 0.4081 0.2469; 0.5067 0.2453 0.4954; 0.3311 0.1642 0.7540; 0.3308 0.5016 0.0079; 0.4962 0.7527 0.9958; 0.3290 0.6761 0.2478; 0.4995 0.9206 0.2456; 0.5033 0.7540 0.5059; 0.3283 0.6716 0.7540; 0.5015 0.9175 0.7551; 0.6684 0.0004 0.9997; 0.8341 0.2490 0.9999; 0.6696 0.1637 0.2496; 0.8365 0.4108 0.2504; 0.6729 0.9980 0.4998; 0.8338 0.2485 0.4992; 0.6687 0.1619 0.7495; 0.8375 0.4150 0.7508; 0.6697 0.4960 0.0007; 0.8387 0.7530 0.9964; 0.8382 0.9204 0.2493; 0.6758 0.4979 0.5027; 0.8353 0.7503 0.5053; 0.6700 0.6693 0.7514; 0.8351 0.9176 0.7506", "In": "0.3323 0.0001 0.4983; 0.4986 0.4140 0.7517", "Lu": "0.3327 0.5012 0.4856; 0.6667 0.6681 0.2450", "N": "0.0006 0.0042 0.1884; 0.1647 0.2506 0.1876; 0.9985 0.1637 0.4413; 0.1439 0.4081 0.4325; 0.0002 0.0011 0.6911; 0.1669 0.2508 0.6921; 0.0001 0.1671 0.9390; 0.1657 0.4172 0.9455; 0.9971 0.5016 0.1888; 0.1638 0.7505 0.1884; 0.9985 0.6643 0.4419; 0.1469 0.9120 0.4329; 0.9993 0.4996 0.6911; 0.1637 0.7534 0.6911; 0.0009 0.6656 0.9384; 0.1645 0.9165 0.9448; 0.3302 0.0028 0.1931; 0.5010 0.2430 0.1919; 0.3314 0.1852 0.4340; 0.5241 0.4068 0.4363; 0.3309 0.9972 0.7101; 0.4997 0.2303 0.6838; 0.3328 0.1680 0.9434; 0.4975 0.4155 0.9626; 0.3334 0.5013 0.2039; 0.4821 0.7614 0.1802; 0.3336 0.6915 0.4353; 0.5188 0.9116 0.4337; 0.3146 0.5098 0.6980; 0.4989 0.7510 0.6971; 0.3308 0.6668 0.9432; 0.5011 0.9194 0.9427; 0.6694 0.9992 0.1886; 0.8359 0.2464 0.1903; 0.6715 0.1616 0.4392; 0.8349 0.4138 0.4402; 0.6683 0.9967 0.6906; 0.8328 0.2490 0.6902; 0.6670 0.1669 0.9401; 0.8349 0.4145 0.9395; 0.6713 0.4815 0.1856; 0.8530 0.7607 0.1832; 0.6678 0.6657 0.4594; 0.8344 0.9141 0.4404; 0.6831 0.5064 0.6906; 0.8364 0.7523 0.6950; 0.6674 0.6665 0.9467; 0.8341 0.9189 0.9390"}}, "run_times": ["one phase's search with PET-MAD, and its r²SCAN+rVV10 relaxations in our DFT code, 6 runs (96 atoms): 94 to 175 s each on 8 vCPUs (AMD EPYC 9755, Intel Xeon).", "one route's r²SCAN+rVV10 relaxations and elastic bands in our DFT code, with starts and steps from PET-MAD (96 atoms): 594 s on 8 vCPUs (AMD EPYC 9755).", "r²SCAN+rVV10 single points in our DFT code, with a search for lower electronic states and Bader charges (96 atoms): 409 s on 8 vCPUs (AMD EPYC 9755).", "the phases, bands and saddle relaxed again in r²SCAN, in our DFT code, with steps from PET-MAD (96 atoms): 310 s on 8 vCPUs (AMD EPYC 9755).", "r²SCAN single points in our DFT code, with a search for lower electronic states (96 atoms): 113 s on 8 vCPUs (AMD EPYC 9755).", "the phases, bands and saddle relaxed again in PBEsol, in our DFT code, with steps from PET-MAD (96 atoms): 332 s on 8 vCPUs (AMD EPYC 9755).", "PBEsol single points in our DFT code, with a search for lower electronic states (96 atoms): 70 s on 8 vCPUs (AMD EPYC 9755).", "the phases, bands and saddle relaxed again in LDA, in our DFT code, with steps from PET-MAD (96 atoms): 366 s on 8 vCPUs (AMD EPYC 9755).", "LDA single points in our DFT code, with a search for lower electronic states (96 atoms): 80 s on 8 vCPUs (AMD EPYC 9755).", "HSE06 single points in our DFT code, with a search for lower electronic states (96 atoms): 43 s on one H100."]}